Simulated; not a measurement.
{"property": "energy of a planar fault", "host": "Rh", "host_structure": "fcc", "fault": "intrinsic stacking fault on (1 1 1)", "condition": "−2% of biaxial strain", "series": ["The intrinsic stacking fault on (1 1 1) in fcc Rh, by biaxial strain"], "definition": "The energy is the excess over the perfect crystal, for each unit of the fault's area. The strain lies in the fault's plane, and the crystal is free along the normal.", "method": "r²SCAN, with plane waves and PAW, in a periodic cell of 11 atoms with no vacuum, and one fault in its 24 Å. The stacking defines the structure, so none was searched for. The atoms and the cell relaxed along the normal, keeping the threefold symmetry. The plane waves faded out smoothly about a cutoff of 450 eV, with Gaussian smearing of 0.2 eV, and energies are taken to zero width. It was relaxed on 23×23×3 k-points, and its energy is on 42×42×5. The DFT code's search for lower electronic states ran on each final structure, and included magnetic ones. PBEsol, RPBE and LDA repeated it as single points on r²SCAN's structures, at 360, 360 and 360 eV. The structures were scaled by 0.995 for PBEsol, 1.014 for RPBE and 0.988 for LDA, which brings the pure host to that functional's own volume. There is no spin–orbit coupling, and no vibration or temperature. Neighbours are listed out to 3.28 Å, or to 1.22 times the nearest one's distance if that is more.", "known_errors": "Against measured intrinsic faults in eight fcc metals, three of them from compilations, the median error was 7% (11 mJ/m²) in r²SCAN, 9% in PBEsol and 21% in RPBE. Other stackings weren't checked, nor any hcp metal but Co. Cells half as long again moved 14 faults' energies by 1.2 mJ/m² (0.5%) on average, and at most by 9 (2.5%). A metal's expansion is an estimate, corrected by the finer mesh's stress and a guessed stiffness, and can differ by 0.05 Å from its relaxed structure's. The effect of strain or of carriers hasn't been checked against measurements.", "fault_energy_mJ_per_m2": {"r2SCAN": 263, "PBEsol": 242, "RPBE": 210, "LDA": 253}, "agreement": "The methods agree on the sign. They span 53, or 22% of their mean size.", "at_the_fault_r2SCAN": {"energy_for_each_cell_of_the_plane_meV": 98.6, "area_of_that_cell_ang2": 6.01, "on_the_coarser_mesh_mJ_per_m2": 261, "expansion_along_the_normal_ang": 0.02, "layers_by_cubic_or_hexagonal_stacking": "ccccchhcccc", "nearest_inequivalent_atoms": [{"element": "Rh", "height_ang": -3.34, "stacking": "cubic", "neighbours_ang": "6 Rh at 2.634, 3 Rh at 2.686, 3 Rh at 2.692", "bader_charge_e": 0.01}, {"element": "Rh", "height_ang": -1.12, "stacking": "hexagonal", "neighbours_ang": "6 Rh at 2.634, 3 Rh at 2.692, 3 Rh at 2.712", "bader_charge_e": -0.01}]}, "perfect_crystal_r2SCAN": {"space_group": "Fm-3m (225)", "unstrained_cell_to_which_the_indices_refer": {"a_ang": 3.801, "b_ang": 3.801, "c_ang": 3.801, "alpha": 90.0, "beta": 90.0, "gamma": 90.0}, "bulk_modulus_at_fixed_shape_and_sites_GPa": 281, "stress_xx_yy_zz_GPa_tension_positive": [-13.8, -13.8, 0.0], "atoms": [{"element": "Rh", "neighbours_ang": "6 Rh at 2.634, 6 Rh at 2.691", "bader_charge_e": 0.0}]}, "structure_r2SCAN": {"space_group": "P-3m1 (164)", "cell_ang": [[2.634, 0.0, 0.0], [1.317, 2.281, 0.0], [0.0, 0.0, 24.436]], "atoms_ang": ["Rh 0.000 0.000 -0.010", "Rh 2.634 1.521 2.210", "Rh 1.317 0.760 4.430", "Rh 0.000 0.000 6.650", "Rh 2.634 1.521 8.864", "Rh 1.317 0.760 11.085", "Rh 2.634 1.521 13.331", "Rh 1.317 0.760 15.553", "Rh 0.000 0.000 17.766", "Rh 2.634 1.521 19.987", "Rh 1.317 0.760 22.206"]}, "run_times": ["r²SCAN relaxation of the perfect crystal, in the DFT code (1 atoms): 13 s on 8 vCPUs (AMD EPYC).", "r²SCAN relaxation of a fault, with single points of it and of the perfect crystal, in the DFT code (11 atoms): 354 s on 16 vCPUs (AMD EPYC).", "PBEsol search for the perfect crystal's volume, in the DFT code (1 atoms): 7 s on 8 vCPUs (AMD EPYC).", "PBEsol single points on r²SCAN's structures, in the DFT code (11 atoms): 126 s on 16 vCPUs (AMD EPYC).", "RPBE search for the perfect crystal's volume, in the DFT code (1 atoms): 8 s on 8 vCPUs (AMD EPYC).", "RPBE single points on r²SCAN's structures, in the DFT code (11 atoms): 104 s on 16 vCPUs (AMD EPYC).", "LDA search for the perfect crystal's volume, in the DFT code (1 atoms): 5 s on 8 vCPUs (AMD EPYC).", "LDA single points on r²SCAN's structures, in the DFT code (11 atoms): 86 s on 16 vCPUs (AMD EPYC)."]}